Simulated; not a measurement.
{"formula": "Ag2GeS3", "space_group": "P2_1/c", "property": "Bader charges", "method": {"name": "r²SCAN, with Bader's analysis of the density", "program": "our DFT code", "known_error": "In our tests on over 100 crystals, our DFT code's and VASP's mean charges of an element differed by 0.01 e in the median, and by about 0.3 e at most, in perchlorates, where our DFT code's match a calculation with all the electrons."}, "notes": ["A Bader charge is not an oxidation state: in a salt it's usually smaller, and in an alloy it also counts how the atoms share the space.", "Our own script averages the atoms' charges, and gives any maximum of the density on a bond between two like atoms of a non-metal or metalloid to those atoms.", "The remaining notes are on the crystal's structure and ground state.", "r²SCAN puts Cu's and Ag's filled d levels too high, so such a compound's gap is typically 0.6 to 1.1 eV too narrow, and can close."], "caution": "The crystal's structure or ground state is in some doubt; see the notes after the results.", "values": {"mean_charges_e": {"Ag": 0.45, "Ge": 1.41, "S": -0.77}, "mean_basin_volumes_Å3": {"Ag": 20.6, "Ge": 13.2, "S": 26.3}}, "structure": {"cell": {"a": 6.706, "b": 6.72, "c": 13.429, "beta": 118.11}, "sites": [["Ag", "4e", 0.0181, 0.1202, 0.3851], ["Ag", "4e", 0.2638, 0.5262, 0.7518], ["Ge", "4e", 0.3361, 0.6601, 0.4976], ["S", "4e", 0.0454, 0.7429, 0.8408], ["S", "4e", 0.3453, 0.1762, 0.0226], ["S", "4e", 0.3818, 0.6957, 0.1525]], "relaxed_in": "r²SCAN", "starting_structure": "a guess, made by putting other elements into another crystal's structure, and relaxing or resizing it with learned potentials"}, "ground_state": {"method": "r²SCAN", "program": "our DFT code", "energy_above_hull_meV_per_atom": 11, "magnetic_order": "none"}, "notes_on_the_results": {"notes": ["The remaining notes are on the crystal's structure and ground state.", "The crystal lies 11 meV per atom above another structure of this formula, one from our own calculations in space group Cc.", "Another structure of this formula, one from the Materials Project in space group Cmc2_1, lies 6 meV per atom below the crystal."]}, "run_times": {"this_property": ["Our DFT code, r²SCAN single point with Bader charges (24 atoms, 72 k-points): 24 s on 16 vCPUs (AMD EPYC)."]}}